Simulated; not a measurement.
{"formula": "Fr2MgFe(CN)6", "space_group": "Fm-3m", "property": "Mössbauer parameters", "of": {"nucleus": "57Fe"}, "method": {"name": "r²SCAN", "program": "dft", "known_error": "In our tests its isomer shifts missed 37 measured ones by 0.07 mm/s on average, and its splittings were typically a quarter off, but far more in FeSi, FeP and FeSe and where d orbitals are nearly degenerate."}, "notes": ["The parameters are for atoms at rest. Velocities are for the γ ray of 14.41 keV.", "The isomer shift is against α-iron, at room temperature, from the density at the nucleus by a straight line that is fitted to the measured shifts of 37 sites.", "The values leave out spin–orbit coupling.", "The remaining notes are on the crystal's structure and ground state.", "Nearly all the compounds of Fr from which the hull is built are copies of like elements' compounds, so a missing competing phase is likelier than usual.", "The gap in r²SCAN is typically 20 to 30% too narrow, by our tests."], "values": {"sites": {"Fe": {"isomer_shift_mm_per_s": -0.18, "quadrupole_splitting_mm_per_s": 0}}}, "structure": {"cell": {"a": 10.409}, "sites": [["Fr", "8c", 0.25, 0.25, 0.25], ["Mg", "4a", 0, 0, 0], ["Fe", "4b", 0.5, 0.5, 0.5], ["C", "24e", 0.3193, 0, 0], ["N", "24e", 0.2071, 0, 0]], "relaxed_in": "r²SCAN", "starting_structure": "a guess, made by putting other elements into another crystal's structure, with its cell estimated from like compounds, by learned potentials and a fit to DFT's volumes"}, "ground_state": {"method": "r²SCAN", "program": "dft", "energy_above_hull_meV_per_atom": 0, "magnetic_order": "none"}, "notes_on_the_results": {"notes": ["By Löwdin's projections, Fe's d orbitals hold 6.83 electrons. These counts move charge from anions to cations, so they compare only between sites with like neighbours, and to about 0.03 electron."]}, "run_times": {"this_property": ["r²SCAN single point with electric field gradients (16 atoms, 5×5×5 k-mesh): 5 s on 4 vCPUs (AMD EPYC).", "r²SCAN single point (16 atoms, 5×5×5 k-mesh): 7 s on 4 vCPUs (AMD EPYC).", "Together these used 48 vCPU-seconds."]}}